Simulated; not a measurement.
{"material": "amorphous Ti₀.₆Al₀.₄O₁.₈ on monolayer MoS₂", "family": "amorphous insulators on monolayer channels", "design": {"channel": "MoS2", "host": "Ti", "guest": "Al", "share": 0.4, "nitrogen": 0}, "what": "one periodic stack of amorphous Ti₀.₆Al₀.₄O₁.₈ and monolayer MoS₂, with two interfaces", "formula": "Al18Mo12Ti27H8O85S24", "method": "A stack is periodic, with one perfect trigonal prismatic sheet of 12 formula units between the two faces of a film of the insulator. The film was melted and quenched alone by the learned potential PET-MAD, with every mass set to 25 u, and four hydrogens on each face, which extra anions balance (two H₂O in an oxide). Restraints kept it within 21 Å, the anions apart, and each hydrogen on an anion near its face. That potential, with D3's dispersion, laid the sheet on the film and set the stack's height. Then r²SCAN+rVV10 relaxed its atoms for up to about eight steps at Γ, and r²SCAN at one other k-point lined up the sheet and the film's middle by the potentials at their atoms. The insulator's edges are medians over 6 cells of the glass alone, which PET-MAD quenched and r²SCAN relaxed. They are from PBE0 with 1/ε∞ of exact exchange, in one snapshot of PET-MAD's zero-point and 300 K vibrations. The sheet is cut from the 2H crystal, as r²SCAN+rVV10 relaxes that. Its edges are the free sheet's in HSE06, each moved as spin–orbit coupling moves r²SCAN's. The code is our DFT code, but for the crystal, the spin–orbit shifts and the glass's ε∞, which are VASP's.", "check_against_measurements": {"summary": "This method failed its check, against 20 barriers for holes by photoemission on MoS₂ and WS₂ of one or more layers. A change of insulator was 1.31 eV off (root mean square), where 0.5 was allowed and predicting no change gives 1.28. The values were 1.0 eV off, and the worst, one each of TiO₂ and ZnO, 2.5 eV. Three changes of channel on silica were 0.95 eV off, against 0.57. Six conduction edges by internal photoemission were from 0.4 eV too low to 1.4 eV too high. These figures are from before hydrogen was tethered to the anions in the melt. The channel's gap, which the barrier for electrons subtracts, is unchecked, as are the density, the permittivity and the bonds.", "properties": {}}, "caveats": ["The barriers rest on the dipoles of the film's faces, which the potential and the assumed amount of hydrogen set, and the standard errors leave that out. The potential feels no long-range field, and nothing keeps a film unpolarised. So a stack's barriers are for the film's middle, between faces whose own can differ by 2 eV. An insulator that is grown on a sheet may meet it quite differently, and its screening of the sheet's gap isn't included.", "A stack has a gap if r²SCAN gives it over 0.3 eV at its one k-point. The others are averaged in, and the mean is unsound if they are the majority.", "By our own rule, a cell is partly crystallised if its cations' strongest Bragg peak is over half a perfect crystal's. Glassy ones have 0.15 to 0.4 of it, and some lie between.", "The hybrid's gaps of these glasses can miss those of real films by about 2 eV either way. Silica's is 9.9 eV against a measured 8.9 (Afanas'ev and Stesmans, 2000).", "The quick quench leaves defects in some films, such as molecules of water, or silicon with under four anions."], "against_photoemission": "This very pair wasn't compared. In the check's TiO₂ on monolayer MoS₂, the barrier for holes is within 0.1 eV of one group's measured value. In the check's TiO₂ on multilayer MoS₂, the barrier for holes is 2.49 eV above one group's measured value. Those two groups' measurements conflict by about 2.5 eV, once the calculated change with thickness is allowed for. This design may miss by another amount.", "this_stack": {"electron_barrier_ev": 0.664, "hole_barrier_ev": 2.593, "r2scan_gap_at_one_k_point_ev": 1.717}, "mean_of_all_stacks": {"electron_barrier_ev": 0.74, "hole_barrier_ev": 2.517, "percent_with_a_gap": 100.0}, "partly_crystallised": false, "strongest_bragg_peak_of_the_cations": 0.254, "closest_pair_across_without_hydrogen": {"atoms": "S–O", "angstrom": 2.9}, "hydrogens_on_no_anion": 0, "quench_ps": 14.1, "structure_from_learned_potential": {"lattice_angstrom": [[11.0, 0.0, 0.0], [-5.5, 9.526, 0.0], [0.0, 0.0, 24.828]], "sites_fractional": [["Mo", 0.1721, 0.6604, 0.0578], ["S", 0.8386, 0.3259, 0.9935], ["S", 0.8395, 0.3244, 0.1174], ["Mo", 0.3384, 0.993, 0.0569], ["S", 0.0061, 0.6604, 0.9945], ["S", 0.0034, 0.6582, 0.1195], ["Mo", 0.1725, 0.1593, 0.0568], ["S", 0.8392, 0.8262, 0.9943], ["S", 0.8382, 0.8263, 0.1196], ["Mo", 0.3383, 0.4932, 0.0574], ["S", 0.0063, 0.1592, 0.994], ["S", 0.0061, 0.16, 0.1189], ["Mo", 0.5046, 0.826, 0.057], ["S", 0.1716, 0.4948, 0.9956], ["S", 0.171, 0.4927, 0.1202], ["Mo", 0.5052, 0.3264, 0.0567], ["S", 0.1723, 0.9933, 0.9943], ["S", 0.1728, 0.9937, 0.1195], ["Mo", 0.6714, 0.6595, 0.0567], ["S", 0.3383, 0.327, 0.9947], ["S", 0.3388, 0.3261, 0.1196], ["Mo", 0.8384, 0.9927, 0.0566], ["S", 0.5044, 0.6595, 0.9945], ["S", 0.5054, 0.6604, 0.1196], ["Mo", 0.671, 0.1583, 0.0561], ["S", 0.3381, 0.826, 0.9947], ["S", 0.3393, 0.8277, 0.1199], ["Mo", 0.8381, 0.4925, 0.0564], ["S", 0.5041, 0.1593, 0.9939], ["S", 0.5059, 0.1601, 0.1192], ["Mo", 0.006, 0.8268, 0.0572], ["S", 0.6715, 0.4932, 0.9939], ["S", 0.6716, 0.4935, 0.119], ["Mo", 0.006, 0.3259, 0.0563], ["S", 0.6711, 0.9915, 0.994], ["S", 0.6713, 0.9931, 0.1192], ["O", 0.1772, 0.2326, 0.6191], ["Al", 0.0101, 0.1474, 0.3005], ["Al", 0.7029, 0.4404, 0.547], ["Ti", 0.4009, 0.2731, 0.4606], ["O", 0.1393, 0.8598, 0.368], ["Ti", 0.0218, 0.4471, 0.3405], ["O", 0.3842, 0.504, 0.5692], ["O", 0.2437, 0.0919, 0.4463], ["O", 0.7096, 0.9446, 0.4225], ["O", 0.0788, 0.6476, 0.668], ["Ti", 0.2288, 0.5249, 0.543], ["O", 0.4528, 0.3429, 0.6384], ["O", 0.7661, 0.7818, 0.2779], ["O", 0.571, 0.9743, 0.5096], ["O", 0.6061, 0.681, 0.3632], ["O", 0.7774, 0.6387, 0.4072], ["O", 0.6585, 0.5769, 0.5683], ["O", 0.6756, 0.033, 0.637], ["Ti", 0.543, 0.6406, 0.7276], ["O", 0.462, 0.9671, 0.3835], ["O", 0.7732, 0.8143, 0.5008], ["O", 0.2701, 0.2165, 0.865], ["Ti", 0.8663, 0.1223, 0.4043], ["O", 0.354, 0.3127, 0.2595], ["Ti", 0.734, 0.6442, 0.3238], ["O", 0.9095, 0.8354, 0.6297], ["Al", 0.4578, 0.3099, 0.3243], ["O", 0.5321, 0.3321, 0.3959], ["O", 0.1318, 0.6147, 0.3006], ["Al", 0.7371, 0.9247, 0.2839], ["O", 0.3628, 0.1864, 0.7536], ["Ti", 0.4222, 0.8584, 0.5496], ["Al", 0.7885, 0.5744, 0.762], ["O", 0.0544, 0.3001, 0.705], ["O", 0.1231, 0.4301, 0.4859], ["O", 0.3253, 0.1271, 0.3436], ["Al", 0.3699, 0.6871, 0.7888], ["O", 0.3125, 0.3743, 0.4456], ["O", 0.4268, 0.5623, 0.7954], ["O", 0.0042, 0.3286, 0.3977], ["O", 0.614, 0.2724, 0.5843], ["Ti", 0.0058, 0.5441, 0.4779], ["O", 0.0855, 0.1723, 0.3816], ["O", 0.369, 0.6913, 0.5162], ["O", 0.0123, 0.5637, 0.4025], ["O", 0.3636, 0.8019, 0.8318], ["Al", 0.3546, 0.9362, 0.8004], ["O", 0.8191, 0.4235, 0.4925], ["O", 0.546, 0.1991, 0.2987], ["Al", 0.1093, 0.6686, 0.7394], ["O", 0.3498, 0.19, 0.5358], ["O", 0.8502, 0.3726, 0.3186], ["Al", 0.4346, 0.5554, 0.395], ["O", 0.7517, 0.3724, 0.2139], ["Al", 0.122, 0.2962, 0.4394], ["O", 0.8409, 0.0605, 0.3341], ["O", 0.7533, 0.9602, 0.8243], ["Al", 0.2314, 0.0157, 0.5105], ["O", 0.0132, 0.711, 0.4763], ["O", 0.5979, 0.805, 0.5792], ["O", 0.521, 0.0876, 0.7954], ["O", 0.2354, 0.9778, 0.8317], ["O", 0.8771, 0.0651, 0.2421], ["Ti", 0.662, 0.3166, 0.4392], ["O", 0.0242, 0.0062, 0.7827], ["Ti", 0.563, 0.6612, 0.539], ["O", 0.5609, 0.869, 0.2906], ["O", 0.3558, 0.5937, 0.2618], ["Ti", 0.3803, 0.7331, 0.306], ["Ti", 0.5793, 0.0198, 0.4385], ["Ti", 0.0224, 0.2576, 0.6375], ["O", 0.9227, 0.0624, 0.6129], ["O", 0.2008, 0.5766, 0.7575], ["O", 0.9635, 0.6382, 0.7738], ["Ti", 0.7451, 0.9143, 0.6407], ["Al", 0.7042, 0.3464, 0.2801], ["Ti", 0.114, 0.7709, 0.2961], ["O", 0.3452, 0.6402, 0.3709], ["O", 0.3825, 0.4206, 0.3449], ["O", 0.6455, 0.7037, 0.6621], ["Al", 0.9423, 0.9628, 0.4868], ["O", 0.5825, 0.3957, 0.4912], ["Ti", 0.3519, 0.411, 0.8512], ["Ti", 0.5522, 0.2413, 0.7602], ["O", 0.0654, 0.9806, 0.5359], ["Ti", 0.6848, 0.2017, 0.641], ["O", 0.6797, 0.2596, 0.7062], ["O", 0.1, 0.5971, 0.5488], ["Ti", 0.4153, 0.1909, 0.6059], ["O", 0.2183, 0.3163, 0.788], ["O", 0.5358, 0.6349, 0.4591], ["O", 0.9548, 0.9001, 0.4206], ["O", 0.303, 0.9125, 0.5261], ["O", 0.525, 0.4638, 0.8763], ["O", 0.2732, 0.4893, 0.8921], ["Ti", 0.7772, 0.6497, 0.6342], ["Ti", 0.9741, 0.727, 0.4042], ["Ti", 0.7105, 0.7634, 0.4301], ["O", 0.9707, 0.1345, 0.4708], ["O", 0.727, 0.7024, 0.7689], ["Ti", 0.2102, 0.1397, 0.7989], ["Ti", 0.8356, 0.9059, 0.775], ["Al", 0.4193, 0.0362, 0.3272], ["O", 0.7405, 0.1923, 0.4173], ["O", 0.3162, 0.8775, 0.2909], ["O", 0.5254, 0.1572, 0.4632], ["Ti", 0.2994, 0.9142, 0.662], ["O", 0.2591, 0.8542, 0.7358], ["O", 0.9212, 0.6783, 0.3256], ["Al", 0.2917, 0.4245, 0.2863], ["Al", 0.0545, 0.0067, 0.6074], ["O", 0.3585, 0.4889, 0.693], ["Al", 0.3323, 0.4028, 0.6301], ["O", 0.0607, 0.7989, 0.2307], ["O", 0.3511, 0.8172, 0.6217], ["O", 0.463, 0.0819, 0.6533], ["O", 0.8818, 0.3182, 0.6234], ["O", 0.4999, 0.7699, 0.7359], ["O", 0.7611, 0.552, 0.6915], ["O", 0.6549, 0.4142, 0.7908], ["O", 0.104, 0.3356, 0.2946], ["O", 0.0694, 0.0252, 0.3022], ["Ti", 0.1418, 0.0383, 0.3685], ["O", 0.2156, 0.0073, 0.6262], ["Al", 0.2107, 0.4239, 0.7384], ["O", 0.6366, 0.4601, 0.3004], ["O", 0.7982, 0.9528, 0.7104], ["Ti", 0.0038, 0.5239, 0.6149], ["O", 0.1443, 0.4484, 0.6115], ["O", 0.8526, 0.5406, 0.592], ["H", 0.9, 0.0569, 0.2053], ["H", 0.9919, 0.8294, 0.2313], ["H", 0.8495, 0.4338, 0.2068], ["H", 0.3492, 0.2747, 0.2243], ["H", 0.6793, 0.982, 0.8191], ["H", 0.5877, 0.449, 0.8526], ["H", 0.3136, 0.5884, 0.8992], ["H", 0.2487, 0.9983, 0.8696]]}, "structure_after_r2scan": {"lattice_angstrom": [[11.0, 0.0, 0.0], [-5.5, 9.526, 0.0], [0.0, 0.0, 24.828]], "sites_fractional": [["Mo", 0.1817, 0.6576, 0.0532], ["S", 0.8484, 0.3233, 0.9889], ["S", 0.8504, 0.3228, 0.1138], ["Mo", 0.3488, 0.9908, 0.0526], ["S", 0.0158, 0.6575, 0.9897], ["S", 0.0137, 0.656, 0.1155], ["Mo", 0.1821, 0.1569, 0.0521], ["S", 0.8488, 0.8236, 0.9894], ["S", 0.8484, 0.8238, 0.1153], ["Mo", 0.3489, 0.4912, 0.0531], ["S", 0.0154, 0.1563, 0.9889], ["S", 0.0154, 0.1569, 0.1148], ["Mo", 0.515, 0.8237, 0.0528], ["S", 0.1823, 0.492, 0.9903], ["S", 0.181, 0.4897, 0.1157], ["Mo", 0.5161, 0.3245, 0.0524], ["S", 0.1821, 0.99, 0.9893], ["S", 0.1821, 0.991, 0.1154], ["Mo", 0.6819, 0.6571, 0.0522], ["S", 0.3491, 0.3254, 0.9899], ["S", 0.3488, 0.3233, 0.1154], ["Mo", 0.8483, 0.9902, 0.0521], ["S", 0.515, 0.6574, 0.9897], ["S", 0.516, 0.6574, 0.1158], ["Mo", 0.6818, 0.1568, 0.0522], ["S", 0.3483, 0.8236, 0.99], ["S", 0.3486, 0.8244, 0.116], ["Mo", 0.8484, 0.4901, 0.0521], ["S", 0.515, 0.1573, 0.9894], ["S", 0.516, 0.1577, 0.1154], ["Mo", 0.0153, 0.8237, 0.0526], ["S", 0.6823, 0.4907, 0.9892], ["S", 0.6822, 0.4914, 0.115], ["Mo", 0.0157, 0.3233, 0.0517], ["S", 0.6809, 0.9895, 0.9894], ["S", 0.6821, 0.9907, 0.1153], ["O", 0.1655, 0.2176, 0.6203], ["Al", 0.0088, 0.1473, 0.3042], ["Al", 0.7038, 0.4482, 0.5498], ["Ti", 0.3992, 0.2774, 0.4634], ["O", 0.1369, 0.8592, 0.3703], ["Ti", 0.0178, 0.4462, 0.3399], ["O", 0.3826, 0.5018, 0.5658], ["O", 0.2443, 0.0969, 0.4489], ["O", 0.7043, 0.9482, 0.4249], ["O", 0.0776, 0.6225, 0.6717], ["Ti", 0.2301, 0.5269, 0.5399], ["O", 0.4418, 0.3514, 0.6391], ["O", 0.7612, 0.7823, 0.2808], ["O", 0.5731, 0.9825, 0.5135], ["O", 0.6021, 0.6824, 0.3659], ["O", 0.7749, 0.6423, 0.4085], ["O", 0.6634, 0.5865, 0.5707], ["O", 0.6611, 0.0343, 0.6383], ["Ti", 0.5326, 0.6392, 0.7268], ["O", 0.4553, 0.9692, 0.3881], ["O", 0.7686, 0.8192, 0.5027], ["O", 0.2578, 0.2145, 0.8653], ["Ti", 0.8596, 0.1242, 0.4066], ["O", 0.3522, 0.3132, 0.2611], ["Ti", 0.7316, 0.6448, 0.3262], ["O", 0.9301, 0.8413, 0.6355], ["Al", 0.4554, 0.3111, 0.3264], ["O", 0.5271, 0.3346, 0.3992], ["O", 0.1298, 0.6161, 0.3025], ["Al", 0.7342, 0.9267, 0.2863], ["O", 0.3517, 0.1797, 0.7518], ["Ti", 0.4232, 0.8639, 0.5528], ["Al", 0.7845, 0.571, 0.7607], ["O", 0.048, 0.3005, 0.7034], ["O", 0.12, 0.4356, 0.4826], ["O", 0.322, 0.1283, 0.3457], ["Al", 0.3592, 0.6609, 0.8059], ["O", 0.3099, 0.3791, 0.4462], ["O", 0.4308, 0.5434, 0.7905], ["O", 0.9982, 0.3271, 0.397], ["O", 0.613, 0.2821, 0.5878], ["Ti", 0.0031, 0.5447, 0.479], ["O", 0.0853, 0.1742, 0.3819], ["O", 0.3675, 0.6978, 0.517], ["O", 0.9999, 0.559, 0.4038], ["O", 0.3722, 0.8076, 0.8345], ["Al", 0.3573, 0.9331, 0.8005], ["O", 0.8167, 0.4256, 0.4957], ["O", 0.5432, 0.1994, 0.3024], ["Al", 0.1094, 0.6607, 0.7424], ["O", 0.3496, 0.1953, 0.5382], ["O", 0.848, 0.3721, 0.3164], ["Al", 0.4298, 0.5546, 0.3973], ["O", 0.7294, 0.3576, 0.2125], ["Al", 0.1195, 0.2985, 0.4386], ["O", 0.8381, 0.0601, 0.3369], ["O", 0.7554, 0.9518, 0.8283], ["Al", 0.2317, 0.0202, 0.5135], ["O", 0.0135, 0.7127, 0.4783], ["O", 0.5856, 0.8047, 0.5814], ["O", 0.5192, 0.0872, 0.789], ["O", 0.2417, 0.9809, 0.832], ["O", 0.8756, 0.0653, 0.2451], ["Ti", 0.6597, 0.3217, 0.4426], ["O", 0.0215, 0.9978, 0.7801], ["Ti", 0.5631, 0.6651, 0.5405], ["O", 0.5579, 0.8712, 0.2945], ["O", 0.3536, 0.5952, 0.264], ["Ti", 0.3766, 0.7333, 0.3084], ["Ti", 0.5756, 0.0248, 0.4422], ["Ti", 0.0123, 0.2494, 0.6365], ["O", 0.9102, 0.0544, 0.6129], ["O", 0.1991, 0.5701, 0.7646], ["O", 0.9588, 0.6303, 0.7738], ["Ti", 0.7334, 0.9178, 0.6437], ["Al", 0.6982, 0.3443, 0.2799], ["Ti", 0.1107, 0.7717, 0.2975], ["O", 0.3391, 0.639, 0.373], ["O", 0.3812, 0.4228, 0.3461], ["O", 0.6517, 0.716, 0.6627], ["Al", 0.9401, 0.9657, 0.4895], ["O", 0.5823, 0.4026, 0.4939], ["Ti", 0.3469, 0.4034, 0.8479], ["Ti", 0.5465, 0.2359, 0.7523], ["O", 0.0653, 0.9856, 0.538], ["Ti", 0.6867, 0.2097, 0.6427], ["O", 0.7049, 0.2739, 0.7077], ["O", 0.1016, 0.5953, 0.5502], ["Ti", 0.4166, 0.2021, 0.609], ["O", 0.2121, 0.3103, 0.7862], ["O", 0.5338, 0.6373, 0.4611], ["O", 0.9542, 0.9021, 0.4236], ["O", 0.3034, 0.9161, 0.5274], ["O", 0.517, 0.4465, 0.8723], ["O", 0.2952, 0.5417, 0.8684], ["Ti", 0.7858, 0.6626, 0.6359], ["Ti", 0.9725, 0.7276, 0.4062], ["Ti", 0.7072, 0.7662, 0.4313], ["O", 0.9684, 0.1374, 0.4714], ["O", 0.728, 0.7029, 0.7678], ["Ti", 0.2041, 0.1325, 0.7982], ["Ti", 0.8312, 0.9019, 0.7748], ["Al", 0.4162, 0.0369, 0.3304], ["O", 0.7358, 0.1971, 0.4194], ["O", 0.3133, 0.8785, 0.294], ["O", 0.5244, 0.163, 0.4679], ["Ti", 0.3102, 0.9351, 0.6688], ["O", 0.2535, 0.8494, 0.7379], ["O", 0.9193, 0.6798, 0.3276], ["Al", 0.2902, 0.4254, 0.2875], ["Al", 0.059, 0.0146, 0.6102], ["O", 0.3461, 0.4937, 0.6896], ["Al", 0.3123, 0.4023, 0.6274], ["O", 0.0573, 0.7976, 0.2318], ["O", 0.3596, 0.8418, 0.6259], ["O", 0.4707, 0.1105, 0.6652], ["O", 0.8806, 0.3154, 0.6189], ["O", 0.4913, 0.7629, 0.7436], ["O", 0.7578, 0.5528, 0.6904], ["O", 0.6437, 0.4068, 0.7854], ["O", 0.1026, 0.336, 0.296], ["O", 0.0646, 0.0212, 0.305], ["Ti", 0.1392, 0.0379, 0.3711], ["O", 0.2244, 0.014, 0.6274], ["Al", 0.2051, 0.4224, 0.7374], ["O", 0.6348, 0.4599, 0.3027], ["O", 0.7928, 0.9609, 0.7125], ["Ti", 0.0012, 0.5185, 0.6149], ["O", 0.1481, 0.4345, 0.608], ["O", 0.8565, 0.5465, 0.5936], ["H", 0.8977, 0.0613, 0.2079], ["H", 0.9922, 0.8331, 0.2315], ["H", 0.8247, 0.412, 0.2004], ["H", 0.3514, 0.2791, 0.2254], ["H", 0.6759, 0.9665, 0.8258], ["H", 0.5834, 0.4398, 0.8474], ["H", 0.2827, 0.5777, 0.902], ["H", 0.2454, 0.9897, 0.8706]]}, "definitions": "The barrier for holes is the channel's valence edge less the insulator's, and that for electrons is the insulator's conduction edge less the channel's. By our own rule, the glass's valence edge passes over one filled level for every 20 anions, which in oxides usually puts it 0.2 to 0.7 eV under the highest, and with nitrogen can put it further. Its conduction edge passes over up to as many empty levels that are spread over fewer than ten atoms.", "run_times": ["r²SCAN and HSE06 on the channel in our DFT code, 2 runs (3 to 12 atoms): 8 to 30 s each on 16 vCPUs (AMD EPYC, Intel Xeon).", "melt, quench and vibrations of the glass with PET-MAD, 6 runs (112 atoms): 2,667 to 2,996 s each on 4 vCPUs (AMD EPYC).", "r²SCAN relaxation of the glass in our DFT code, 6 runs (112 atoms): 187 to 575 s each on 16 vCPUs (AMD EPYC, Intel Xeon).", "levels of the glass in our DFT code, once with HSE06 and twice with dielectric-dependent PBE0, 6 runs (112 atoms): 313 to 1,207 s each on 16 vCPUs (AMD EPYC, Intel Xeon).", "melt and quench of the film with PET-MAD, 16 runs (138 atoms): 1,746 to 2,521 s each on 4 vCPUs (AMD EPYC).", "relaxation of the sheet on the film with PET-MAD and D3, 16 runs (174 atoms): 382 to 803 s each on 4 vCPUs (AMD EPYC).", "r²SCAN+rVV10 relaxation of the stack in our DFT code, 16 runs (174 atoms): 87 to 188 s each on 16 vCPUs (AMD EPYC, Intel Xeon)."]}